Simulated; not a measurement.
{"material": "amorphous Si₄₈Al₂₉La₂₃ oxide", "family": "optical oxide films and glasses", "design": {"base": "Si", "second": "Al", "second_percent": 29, "third": "La", "third_percent": 23, "fourth": null, "fourth_percent": 0}, "nominal_atomic_percent": {"Al": 10.58, "La": 8.39, "O": 63.5, "Si": 17.52}, "method": "The learned potential PET-MAD-S 1.6 cooled 6 melts of about 99 atoms (starting temperature 3900 to 4500 K) at 86 to 99 K/ps, with its pressure corrected to DFT's, to 45% of their starting temperature, and then to 300 K in a few ps. r²SCAN+rVV10 then relaxed each glass's atoms and volume at 0 K. Springs kept the hot anions from pairing. So fast a quench leaves more disorder than a real glass has, and the composition may really crystallise or unmix. VASP then calculated the cells in r²SCAN+rVV10 at one k-point, without spin. A cell counts as relaxed if no force is over 0.15 eV/Å. A learned potential proposes how the ions follow a strain or a field, and directions in which it slides are pinned. That can leave one cell's modulus a fifth too high. The moduli are Voigt's averages, an upper bound. Neighbours are counted within 1.32 times the cation's usual distance to its three nearest anions, and their means are over the cations. The mean bond length averages each kind of bond's median. The formation energy is from the elements' crystals and molecules, whose runs had their own cutoff and k-meshes, with no correction. ε∞ and the Born charges are plain r²SCAN's. The spectrum is VASP's r²SCAN+U, with a U of 3 eV on La's 4f shell, in Dudarev's form. It is of independent electrons on a 2×2×2 mesh, with the empty bands raised by HSE06's shift from r²SCAN+U's levels. Tauc's line is fitted where α is 30,000 to 200,000 per cm, and no gap is given where it ends well below the cells' lowest transitions. The index is at 633 nm, from ε∞ in a finite field, with that spectrum's dispersion.", "check_against_measurements": {"summary": "Against measurements on dense films and bulk glasses of oxides and oxynitrides, this method's mean error, and its root-mean-square error in a change, were: density 1% low and 5% (45 cases); Young's modulus 18% low and 21% (29 cases); index 1% high and 3% (34 cases); dielectric constant κ 3% low and 37% (76 cases); Tauc gap 13% low and 23% (31 cases, and 1 with no value). Over amorphous materials of all sorts, they were 1% high and 2% for 50 bond lengths, and 1% high and 13% for 53 coordination numbers. No formation energy or thermal conductivity was compared. Those cases had no U on La, so the Tauc gap and the index with it haven't been compared with measurements.", "properties": {"density": {"bar": "met", "least_change_taken_as_resolved": "12%"}, "Young's modulus": {"bar": "missed, with an error in a change of 21% (23% among films), against a bar of 11% and 64% for predicting no change", "least_change_taken_as_resolved": "26%"}, "refractive index": {"bar": "missed, with an error in a change of 4.1% among films, against a bar of 3.5% and 19% for predicting no change", "least_change_taken_as_resolved": "7%"}, "dielectric constant κ": {"bar": "missed, with an error in a change of 37% (45% among films), against a bar of 15% and 90% for predicting no change", "least_change_taken_as_resolved": "57%"}, "Tauc gap": {"bar": "missed, with an error in a change of 23%, against a bar of 9% and 39% for predicting no change", "least_change_taken_as_resolved": "26%"}, "mean bond length": {"bar": "missed, with an error in a change of 2.7% among films, against a bar of 2% and 22% for predicting no change", "least_change_taken_as_resolved": "4%"}, "mean coordination number": {"bar": "missed, with an error in a change of 13% (15% among films), against a bar of 10% and 69% for predicting no change", "least_change_taken_as_resolved": "17%"}}}, "density_g_per_cm3": {"mean": 3.56, "standard_error": 0.051, "cells": 6}, "youngs_modulus_gpa": {"mean": 72.372, "standard_error": 4.242, "cells": 6}, "refractive_index": {"mean": 1.668, "standard_error": 0.014, "cells": 4}, "static_dielectric_constant": {"mean": 9.165, "standard_error": 0.282, "cells": 4}, "tauc_gap_ev": {"mean": 6.386, "standard_error": 0.047, "cells": 4}, "mean_coordination": {"mean": 4.796, "standard_error": 0.044, "cells": 6}, "mean_bond_length_angstrom": {"mean": 1.986, "standard_error": 0.007, "cells": 6}, "formation_energy_ev_per_atom": {"mean": -3.235, "standard_error": 0.005, "cells": 6}, "reuss_lower_bound_on_youngs_modulus_gpa": 65.806, "neighbours": {"Al": {"O": {"number": 4.242, "median_distance_angstrom": 1.77}}, "La": {"O": {"number": 7.1, "median_distance_angstrom": 2.565}}, "O": {"Al": {"number": 0.699, "median_distance_angstrom": 1.77}, "La": {"number": 0.944, "median_distance_angstrom": 2.565}, "Si": {"number": 1.112, "median_distance_angstrom": 1.629}}, "Si": {"O": {"number": 4.019, "median_distance_angstrom": 1.629}}}, "spectrum": {"note": "Near and below the gap it includes the defect states that so fast a quench leaves.", "photon_energy_ev": [5.4, 5.9, 6.4, 6.9, 7.4, 7.9, 8.4, 8.9, 9.4], "epsilon_2": [0.0, 0.005, 0.038, 0.164, 0.486, 1.074, 1.732, 2.198, 2.416]}, "notes_on_the_results": {"remarks": ["HSE06's highest filled and lowest empty levels at Γ, which may be a defect's, lie 5.80, 5.59, 5.77, 5.84 eV apart in the cells. It puts the six levels on each side of the gap 1.19 eV further apart, on average, than r²SCAN+U does.", "Tauc's line is fitted to the cells' mean r²SCAN+U spectrum of independent electrons, raised by that much, where α is 30,000 to 200,000 cm⁻¹. α first reaches 10,000 cm⁻¹ at 6.55 eV and 100,000 cm⁻¹ at 7.50 eV.", "The cells' own indices are 1.655, 1.709, 1.648, 1.659, and those cells' mean density is 3.552 g/cm³."]}, "run_times": ["melt and quench on the learned potential PET-MAD-S 1.6 (with VASP's single points, to correct its pressure), 6 runs (96 to 104 atoms): 6,882 to 8,998 s each on 4 vCPUs (AMD EPYC).", "r²SCAN+rVV10 relaxation in VASP, 6 runs (96 to 104 atoms): 600 to 1,935 s each on 16 vCPUs (AMD EPYC).", "r²SCAN response to a field in VASP, 4 runs (96 to 104 atoms): 1,984 to 3,227 s each on 16 vCPUs (AMD EPYC).", "r²SCAN response to a field in VASP (again, by damped steps, as the Born charges had missed their sum rule), 3 runs (96 to 104 atoms): 1,606 to 3,472 s each on 16 vCPUs (AMD EPYC).", "r²SCAN+rVV10 force constants in VASP, 4 runs (96 to 104 atoms): 633 to 1,105 s each on 16 vCPUs (AMD EPYC, Intel Xeon).", "r²SCAN+rVV10 elastic constants in VASP, 6 runs (96 to 104 atoms): 1,055 to 2,064 s each on 16 vCPUs (AMD EPYC).", "HSE06 levels in VASP, 4 runs (96 to 104 atoms): 189 to 266 s each on 16 vCPUs (AMD EPYC).", "r²SCAN+U levels in VASP, 4 runs (96 to 104 atoms): 134 to 244 s each on 4 vCPUs (AMD EPYC, Intel Xeon).", "r²SCAN+U optical spectrum in VASP, 4 runs (96 to 104 atoms): 462 to 629 s each on 16 vCPUs (AMD EPYC, Intel Xeon)."]}